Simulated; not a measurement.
{"formula": "Ni2ZnGa", "space_group": "Fm-3m", "property": "orbital make-up of the electronic states", "method": {"name": "r²SCAN, with Löwdin's projections of the states", "program": "our DFT code", "known_error": "In our tests on 61 crystals, our DFT code and VASP agreed within 0.05 eV on a centre and 1 point on a share nine times in ten, but another choice of orbitals often changes a share by 10 to 60% of itself, and typically moves a centre by 0.1 eV, or by 0.3 for an early metal's d and 0.7 for a metal's p."}, "notes": ["Our DFT code projects the states on free atoms' orbitals, made orthogonal by Löwdin's method, and our own script averages over energy, so counts and shares are approximate.", "A shell's centre is the mean energy of the middle 80% of its filled states, over all its element's atoms, and its marks are the means around their 10% and 90% points. Its count includes its share of the bonds, so a formally empty shell has one too.", "In our tests against measurement (in arXiv:1505.05245 and arXiv:2007.11150), r²SCAN put the d states of Zn and Cd 1.6 to 3.2 eV too high.", "Energies are from the Fermi level, and states are counted down to −12 eV, or −17 for Zn 3d, Ga 4s and Ga 4p. A shell may have gaps between its marks, so its centre is a mean and needn't be a level. Weight in a distant band can pull a mark far out, and the centre too.", "Densities of states are of both spins, and are converged to about 5%, except beside narrow peaks and in dips. Those at the Fermi level are averaged over about 0.1 eV, so beside a steep edge they take in its tail.", "The rest of the states lies in shells that aren't named, such as most elements' outer s, or in no orbital, as between the atoms. Most metals' empty p shells aren't projected on, so their neighbours' counts and shares take in part of that weight."], "values": {"filled_shells": {"Ni 3d": {"electrons_per_atom": 9.0, "centre_eV": -2.01, "lower_mark_eV": -3.7, "upper_mark_eV": -1.0}, "Zn 3d": {"electrons_per_atom": 9.9, "centre_eV": -7.67, "lower_mark_eV": -7.9, "upper_mark_eV": -7.0}, "Ga 4s": {"electrons_per_atom": 1.3, "centre_eV": -7.74, "lower_mark_eV": -10.2, "upper_mark_eV": -4.0}, "Ga 4p": {"electrons_per_atom": 2.9, "centre_eV": -4.31, "lower_mark_eV": -8.1, "upper_mark_eV": -1.3}}, "states_at_the_fermi_level_per_eV_per_atom": 0.5, "mean_states_per_eV_per_atom_in_ranges_from_the_fermi_level": {"−1.5 to 0 eV": 0.99, "−0.3 to 0 eV": 0.65, "0 to 0.3 eV": 0.44, "0 to 1.5 eV": 0.31}, "shares_at_the_fermi_level_percent": {"Ni 3d": 64, "Ga 4p": 19, "Ga 4s": 3, "Zn 3d": 1, "the rest": 13}, "states_at_the_fermi_level_per_eV_per_atom_of_its_element": {"Ni 3d": 0.65, "Zn 3d": 0.013, "Ga 4s": 0.054, "Ga 4p": 0.39}}, "structure": {"cell": {"a": 5.725}, "sites": [["Ni", "8c", 0.25, 0.25, 0.25], ["Zn", "4a", 0, 0, 0], ["Ga", "4b", 0.5, 0.5, 0.5]], "relaxed_in": "r²SCAN", "starting_structure": "a calculated one from the Open Quantum Materials Database"}, "ground_state": {"method": "r²SCAN", "program": "our DFT code", "energy_above_hull_meV_per_atom": 3, "magnetic_order": "none"}, "notes_on_the_results": {"notes": ["Within 1.5 eV of the Fermi level the density of states, per eV and atom and averaged over about 0.1 eV, is highest (3.39) at −1.45 eV. It stays above half of that from −2.18 to −1.23 eV, which reaches beyond those 1.5 eV. Within 1.5 eV of the Fermi level it is lowest (0.21) at the upper end of that range."]}, "run_times": {"this_property": ["Our DFT code, r²SCAN single point with density of states (4 atoms, 11×11×11 k-mesh, 20×20×20 k-mesh for the density of states): 12 s on 4 vCPUs (AMD EPYC)."]}}